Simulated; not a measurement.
{"formula": "Mg3Ag4In", "space_group": "R-3m", "property": "plasma frequency and Fermi velocity", "method": {"name": "r²SCAN", "program": "The DFT code and BoltzTraP2 26.3.1", "known_error": "In our tests on 28 metals, its plasma frequencies missed the measured ones by 13% in the median and were mostly too high, most of all in the magnets Fe and FeSn, at 1.7 and 2.6 times the measured."}, "notes": ["BoltzTraP2 interpolated the bands from 144 irreducible k-points. The sums over the Fermi surface are at 300 K, without spin–orbit coupling. The plasma frequency is Drude's, unscreened. All electrons are taken to have one mean free path λ, which isn't calculated. Correlations that make electrons heavier are left out."], "values": {"plasma_frequency_eV": 7.62, "rms_fermi_velocity_1e5_m_per_s": 13.2, "resistivity_times_mean_free_path_1e-16_ohm_m2": 11.5, "lowest_plasma_frequency_eV": 7.31, "highest_plasma_frequency_eV": 7.77, "resistivity_times_mean_free_path_along_best_axis_1e-16_ohm_m2": 10.9, "resistivity_times_mean_free_path_along_worst_axis_1e-16_ohm_m2": 12.8}, "structure": {"cell": {"a": 4.697, "c": 23.087}, "sites": [["Mg", "3a", 0, 0, 0], ["Mg", "6c", 0, 0, 0.2506], ["Ag", "6c", 0, 0, 0.123], ["Ag", "6c", 0, 0, 0.3735], ["In", "3b", 0, 0, 0.5]], "relaxed_in": "r²SCAN", "starting_structure": "a calculated one from the Materials Project"}, "ground_state": {"method": "r²SCAN", "program": "dft", "energy_above_hull_meV_per_atom": 0, "magnetic_order": "none"}, "notes_on_the_results": {"notes": ["The plasma frequency is 7.77 eV in the ab plane and 7.31 along c, with a root mean square of 7.62. On their own k-mesh, these sums have 0.23 states per eV and atom at the Fermi level.", "The resistivity times λ is 10.9 × 10⁻¹⁶ Ω m² in the ab plane and 12.8 along c, with a harmonic mean of 11.5."]}, "run_times": {"this_property": ["r²SCAN single point with band energies, 2 runs (8 atoms, 338 k-points): 17 s (bands at 58 k-points) and 28 s (bands at 144 k-points) on 4 vCPUs (AMD EPYC).", "r²SCAN single point with band energies (8 atoms, 338 k-points, bands at 320 k-points): 13 s on 16 vCPUs (AMD EPYC).", "BoltzTraP2, band interpolation and Boltzmann transport, 2 runs (8 atoms, 5 bands): 12 s (58 irreducible k-points) and 19 s (144 irreducible k-points) on 4 vCPUs.", "Together these used 8.5 vCPU-minutes."]}}